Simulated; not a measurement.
{"formula": "Mg2Co2In", "space_group": "P4/mbm", "property": "altermagnetism and spin splitting", "method": {"name": "r²SCAN", "program": "dft", "known_error": "Its classing of a given order agreed with a second analysis for all 137 antiferromagnets in our tests, so it is as sure as the calculated order and structure."}, "notes": ["The remaining notes are on the crystal's structure and ground state.", "r²SCAN puts the magnetic metals Cr, Fe and Co too low in energy beside many of their compounds, so one that has been made can seem unstable, most of all where that element is among its competing phases.", "r²SCAN can choose the wrong magnetic order, or give one to a crystal that really has none."], "caution": "The crystal's structure or ground state is in some doubt; see the notes after the results.", "structure": {"cell": {"a": 6.392, "c": 4.132}, "sites": [["Mg", "4g", 0.1664, 0.6664, 0], ["Co", "4h", 0.3784, 0.8784, 0.5], ["In", "2b", 0, 0, 0.5]], "relaxed_in": "r²SCAN", "starting_structure": "a calculated one from the Alexandria database"}, "values": {"is_altermagnet": false, "largest_spin_moment_within_a_sphere_μB": 1.51, "best_other_order_less_best_altermagnet_meV_per_magnetic_atom": -139}, "ground_state": {"method": "r²SCAN", "program": "dft", "energy_above_hull_meV_per_atom": 160, "magnetic_order": "antiferromagnetic"}, "notes_on_the_results": {"notes": ["In the calculated order, spins are parallel out to 2.20 Å, and opposed in all of the Co–Co pairs at 3.59 Å and in all at 4.13 Å. The real crystal's pattern can be another.", "It isn't an altermagnet, since a translation takes one spin's atoms to the other's, which makes the two spins' bands the same at every k-point. Of the orders that were searched, the best altermagnet lies 139 meV per Co higher. That compares the best order of each sort on the structure and k-points of the search's rougher runs, and so leaves out what each gains by relaxing.", "The remaining notes are on the crystal's structure and ground state.", "Calculated moments can open a gap as narrow as this crystal's in one that is really a metal, as r²SCAN's do in TaSe₂, though a real gap may also be wider."]}}